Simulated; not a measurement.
{"formula": "Cu6ZrWS8", "space_group": "F-43m", "property": "Pockels effect", "method": {"name": "r²SCAN perturbation theory for χ⁽²⁾, the Raman tensors, the Born charges and the vibrations at Γ, in a clamped cell at 0 K and at low optical frequency", "program": "The DFT code, with our own scripts for combining those by Veithen, Gonze and Ghosez's formula", "known_error": "In our tests on three crystals whose gaps in r²SCAN are under 1.5 eV, CdSe's r was 0.9 times the measured one, GaAs's 1.4 times, and CuCl's had the wrong sign."}, "notes": ["r is in Voigt's notation, with x, y and z along a, b and c. Symmetry gives the entries that aren't listed, and all change sign in the inverted crystal.", "Each largest value is over all polarisations of the light and directions of the field. The field's sense, which isn't given, is the one that makes r positive, and its parts' signs follow that.", "A field E changes the refractive index n by −n³rE/2.", "Copper's filled 3d levels lie too high in r²SCAN, which often makes the gap far too narrow, so the electrons' response may be several times too large.", "A direction in square brackets is a lattice vector's.", "The values leave out spin–orbit coupling.", "The remaining notes are on the crystal's structure and ground state.", "r²SCAN puts Cu's and Ag's filled d levels too high, so such a compound's gap is typically 0.6 to 1.1 eV too narrow, and can close."], "values": {"largest_r_pm_per_V": 0.31, "largest_n3r_pm_per_V": 4.74, "largest_n3r_over_the_permittivity_along_the_field_pm_per_V": 0.72, "of_the_largest_r": {"light_polarised": "along [111]", "field": "along [111]", "electrons_part_pm_per_V": -0.17, "ions_part_pm_per_V": 0.48, "clamped_permittivity_along_the_field": 6.61, "vibrations_that_give_most": [{"frequency_cm-1": 94, "part_pm_per_V": 0.26, "kinetic_energy": "80% on Cu and 13% on W"}, {"frequency_cm-1": 227, "part_pm_per_V": 0.08, "kinetic_energy": "84% on S and 13% on Cu"}, {"frequency_cm-1": 191, "part_pm_per_V": 0.07, "kinetic_energy": "63% on Cu, 18% on S and 14% on Zr"}]}, "r_pm_per_V": {"r41": 0.27}, "electrons_parts_pm_per_V": {"r41": -0.14}, "ions_parts_pm_per_V": {"r41": 0.41}, "refractive_index": 2.479}, "structure": {"cell": {"a": 10.996}, "sites": [["Cu", "24f", 0.2539, 0, 0], ["Zr", "4a", 0, 0, 0], ["W", "4b", 0.5, 0.5, 0.5], ["S", "16e", 0.1258, 0.1258, 0.1258], ["S", "16e", 0.6185, 0.6185, 0.6185]], "relaxed_in": "r²SCAN", "starting_structure": "a calculated one, made by putting other elements into a structure from the Materials Project or the Crystallography Open Database and relaxing it with the learned potential PET-OMat"}, "ground_state": {"method": "r²SCAN", "program": "dft", "energy_above_hull_meV_per_atom": 32, "magnetic_order": "none"}, "notes_on_the_results": {"notes": ["The electrons' response keeps r²SCAN's own gap, which is about 1.5 eV on its k-mesh, though a mesh can miss the band edges. The cell is clamped, as above its acoustic resonances, so the part that a piezoelectric strain adds is left out.", "The product n³r is largest for about the same light and field as r.", "The ratio of n³r to the clamped permittivity along the field is largest for about the same light and field as r."]}, "run_times": {"this_property": ["r²SCAN DFPT Raman tensors and χ⁽²⁾ with their ground state (16 atoms, 3×3×3 k-mesh, further k-points of its own for the field's response): 73 s on 16 vCPUs (AMD EPYC).", "r²SCAN DFPT Γ-point phonons, permittivity and Born charges with their ground state (16 atoms, 4×4×4 k-mesh, further k-points of its own for the field's response): 45 s on 16 vCPUs (AMD EPYC).", "Together these used 31 vCPU-minutes."]}}